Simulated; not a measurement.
{"material": "amorphous Al₁O₁.₂₉N₀.₁₄ on monolayer MoTe₂", "family": "amorphous insulators on monolayer channels", "design": {"channel": "MoTe2", "host": "Al", "guest": null, "share": 0.5, "nitrogen": 0.1}, "what": "band alignment of amorphous Al₁O₁.₂₉N₀.₁₄ and monolayer MoTe₂, as the mean of 9 stacks", "method": "A stack is periodic, with one perfect trigonal prismatic sheet of 12 formula units between the two faces of a film of the insulator. The film was melted and quenched alone by the learned potential PET-MAD, with every mass set to 25 u, and four hydrogens on each face, which extra anions balance (two H₂O in an oxide). Restraints kept it within 21 Å, the anions apart, and each hydrogen on an anion near its face. That potential, with D3's dispersion, laid the sheet on the film and set the stack's height. Then r²SCAN+rVV10 relaxed its atoms for up to about eight steps at Γ, and r²SCAN at one other k-point lined up the sheet and the film's middle by the potentials at their atoms. The insulator's edges are medians over 6 cells of the glass alone, which PET-MAD quenched and r²SCAN relaxed. They are from PBE0 with 1/ε∞ of exact exchange, in one snapshot of PET-MAD's zero-point and 300 K vibrations. The sheet is cut from the 2H crystal, as r²SCAN+rVV10 relaxes that. Its edges are the free sheet's in HSE06, each moved as spin–orbit coupling moves r²SCAN's. The code is our DFT code, but for the crystal, the spin–orbit shifts and the glass's ε∞, which are VASP's. VASP is version 6.6.1, in our patched build r9 for the channel, and our patched build r10 for the permittivity. Stacks and cells of the glass are tested by their structures, with limits of our own, and those that fail are left out of the means. A stack fails if its film flew apart in the melt, if its film is polarised, if it holds a molecule of N₂, or if it partly crystallised. A cell of the glass fails for either of the last two reasons, and also counts as partly crystallised if neighbouring cations' bond-order vectors q₆ overlap by over 0.5 on average. One with a bond between two anions is also run in r²SCAN on 2×2×2 k-points, and fails unless it has a gap of at least 0.5 eV there. Any that fail several tests are counted under only one. The method's own check against measurements was made without these tests. A film counts as polarised if its ions' formal charges, such as −2 for O, add up to a dipole of over 15 e Å, or if its potential varies by over 1 eV with depth. That potential is r²SCAN's at the atoms, less the bulk glass's, averaged over each of six layers 3 Å deep, and without the part that the two surfaces share in the median of this design's films. PET-MAD gives forces in two ways, as the gradient of its energy and by a quicker direct prediction, which needn't agree with it. The glass alone was quenched with the gradient. The stacks, and the glasses in the method's own check against measurements, were quenched with the direct forces. The optical permittivity is from r²SCAN in VASP.", "check_against_measurements": {"summary": "This method failed its check, against 20 barriers for holes by photoemission on MoS₂ and WS₂ of one or more layers. A change of insulator was 1.31 eV off (root mean square), where 0.5 was allowed and predicting no change gives 1.28. The values were 1.0 eV off, and the worst, one each of TiO₂ and ZnO, 2.5 eV. Three changes of channel on silica were 0.95 eV off, against 0.57. Six conduction edges by internal photoemission were from 0.4 eV too low to 1.4 eV too high. These figures are from before hydrogen was tethered to the anions in the melt. The channel's gap, which the barrier for electrons subtracts, is unchecked, as are the density, the permittivity and the bonds.", "properties": {}}, "caveats": ["A stack has a gap if r²SCAN gives it over 0.3 eV at its one k-point. The others are averaged in, and the mean is unsound if they are the majority.", "By our own rule, a cell is partly crystallised if its cations' strongest Bragg peak is over half a perfect crystal's. Glassy ones have 0.15 to 0.4 of it, and some lie between.", "The hybrid's gaps of these glasses can miss those of real films by about 2 eV either way. Silica's is 9.9 eV against a measured 8.9 (Afanas'ev and Stesmans, 2000).", "The quick quench leaves defects in some films, such as molecules of water, or silicon with under four anions."], "caution": "Some of these results are doubtful; see the notes after them.", "percent_of_stacks_with_a_gap": 100.0, "channel_gap_ev": 1.373, "values": {"electron_barrier_ev": 1.447, "hole_barrier_ev": 3.776, "insulator_gap_ev": 6.596, "density_g_cm3": 3.122, "optical_permittivity": 2.936}, "standard_errors_of_sampling": {"electron_barrier_ev": 0.124, "hole_barrier_ev": 0.139, "insulator_gap_ev": 0.047, "density_g_cm3": 0.044, "optical_permittivity": 0.029}, "standard_deviation_between_stacks_ev": 0.363, "with_the_glass_edges_from": {"r2scan": {"electron_barrier_ev": 0.757, "hole_barrier_ev": 2.066}, "hse06": {"electron_barrier_ev": 0.945, "hole_barrier_ev": 2.848}, "dielectric_dependent_pbe0_at_rest": {"electron_barrier_ev": 1.571, "hole_barrier_ev": 3.841}}, "tests_of_the_structures": {"stacks": {"calculated": 16, "passed": 9, "polarised": 7}, "cells_of_the_glass": {"calculated": 6, "passed": 6}}, "estimate_for_four_sheets": {"how": "No such stack was calculated. Four free sheets' edges are placed by the potentials at their outermost sheet's atoms, in the monolayer's line-up. They are from a 6×6 k-mesh, which can widen the gap by about 0.1 eV.", "electron_barrier_ev": 1.467, "hole_barrier_ev": 3.769, "channel_gap_ev": 1.36}, "definitions": "The barrier for holes is the channel's valence edge less the insulator's, and that for electrons is the insulator's conduction edge less the channel's. By our own rule, the glass's valence edge passes over one filled level for every 20 anions, which in oxides usually puts it 0.2 to 0.7 eV under the highest, and with nitrogen can put it further. Its conduction edge passes over up to as many empty levels that are spread over fewer than ten atoms.", "notes_on_the_results": {"caveats": ["The barriers rest on the dipoles of the film's faces, which the potential and the assumed amount of hydrogen set, and the standard errors leave that out. The potential feels no long-range field, and nothing keeps a film unpolarised. So a stack's barriers are for the film's middle, between faces whose own can differ by up to 1 eV in the stacks that count. An insulator that is grown on a sheet may meet it quite differently, and its screening of the sheet's gap isn't included."]}, "run_times": ["r²SCAN and HSE06 on the channel in our DFT code, 2 runs (3 to 12 atoms): 17 to 235 s each on 16 vCPUs (AMD EPYC, Intel Xeon).", "melt and quench of the film with PET-MAD, 16 runs (184 atoms): 1,417 to 3,741 s each on 4 vCPUs (AMD EPYC, Intel Xeon).", "relaxation of the sheet on the film with PET-MAD and D3, 16 runs (220 atoms): 373 to 1,086 s each on 4 vCPUs (AMD EPYC, Intel Xeon).", "r²SCAN+rVV10 relaxation of the stack in our DFT code, 16 runs (220 atoms): 95 to 338 s each on 16 vCPUs (AMD EPYC, Intel Xeon).", "melt, quench and vibrations of the glass with PET-MAD, on its energy's gradient, 6 runs (124 atoms): 2,167 to 2,810 s each on 4 vCPUs (Intel Xeon).", "r²SCAN relaxation of the glass in our DFT code, 6 runs (124 atoms): 77 to 310 s each on 16 vCPUs (AMD EPYC).", "levels of the glass in our DFT code, once with HSE06 and twice with dielectric-dependent PBE0, 6 runs (124 atoms): 127 to 286 s each on 16 vCPUs (AMD EPYC, Intel Xeon)."]}